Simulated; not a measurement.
{"formula": "La2AlSn2", "space_group": "C2/m", "property": "optical response and colour of a metal", "method": {"name": "r²SCAN", "program": "dft", "known_error": "In our tests on 21 metals, its reflectance near 633 nm missed the measured one by 4 percentage points in the median, but by 19 to 28 in copper, TiN and AuAl₂, and in an earlier test by 38 in VN."}, "notes": ["The spectrum is that of independent particles, without local fields or spin–orbit coupling. The free electrons' damping isn't calculated, but taken as 0.1 eV. The transitions between bands are smeared by 0.1 eV, and their lifetimes, which would smooth peaks and dips, are left out.", "A reflectance is a flat surface's at normal incidence, and the colour is that of its mirror reflection in daylight. They and ε are means over polarisations. The film is free-standing and has that mean ε, and the sunlight is AM1.5G. The sphere is far smaller than the wavelength, and a value for a range is a mean over photon energy. The dip is the lowest clear local minimum from 390 to 750 nm, and its place is only rough.", "r²SCAN misplaces the f levels of La, so the transitions from or to them are unreliable.", "The lowest plasmon is taken as the first energy at which ε₁ rises through zero with an ε₂ under 2, or under 5 if that zero is sharp. The strongest peak of energy loss can lie far higher. Over 8 eV ε₁ often grazes zero, so the plasmon can be many eV wide, and another zero could have counted. Its energy hasn't been tested against measurement."], "structure": {"cell": {"a": 12.029, "b": 4.572, "c": 11.809, "beta": 114.9}, "sites": [["La", "4i", 0.0929, 0, 0.4073], ["La", "4i", 0.3008, 0, 0.8497], ["Al", "4i", 0.4555, 0, 0.2079], ["Sn", "4i", 0.0621, 0, 0.9203], ["Sn", "4i", 0.3497, 0, 0.3675]], "relaxed_in": "r²SCAN", "starting_structure": "a calculated one from the Alexandria database"}, "values": {"unscreened_plasma_energy_of_free_electrons_eV": 1.77, "least_unscreened_plasma_energy_over_polarisations_eV": 1.43, "polarisation_of_plasmon_and_onset": "in the direction in which the crystal conducts best", "lowest_plasmon_eV": 12.82, "interband_onset_eV": null, "reflectance_percent": {"450 nm": 48, "550 nm": 48, "633 nm": 50, "650 nm": 50}, "permittivity_at_633_nm": {"ε1": 4.5, "ε2": 20}, "dip_in_reflectance": {"wavelength_nm": 490, "reflectance_percent": 45}, "interband_ε2": {"0.5 eV": 45, "0.75 eV": 28, "1 eV": 24, "1.25 eV": 23, "1.5 eV": 20, "2 eV": 19, "3 eV": 15, "5 eV": 8.6}, "colour_CIELAB": {"L*": 75, "a*": 3, "b*": 0, "C*": 3}, "sunlight_absorbed_by_an_opaque_piece_percent": 49, "daylight_through_a_10_nm_film_percent": 26, "width_of_hyperbolic_range_eV": 0.0, "absorption_of_a_small_sphere_in_water_um2_per_um3": {"400 to 700 nm": 14, "700 to 1350 nm": 5.2}, "mean_interband_ε2_from_800_to_2500_nm": 27}, "ground_state": {"method": "r²SCAN", "program": "dft", "energy_above_hull_meV_per_atom": 26, "magnetic_order": "none"}, "notes_on_the_results": {"notes": ["The free electrons' plasma energy is 1.77 eV (2.0 at 14° from c, 1.8 at 11° from a and 1.4 along b). The plasmon is given for light polarised in the direction in which the crystal conducts best. That polarisation's ε₁ first rises through zero at 0.51 eV, but with an ε₂ of 44 that is too damped to count as a plasmon. The lowest zero that is sharp, or has little loss, is the plasmon at 12.82 eV.", "For light polarised in the direction in which the crystal conducts best, the ε₂ of the transitions between bands is already over 1 at 0.3 eV, the lowest energy that is looked at, so no onset is given. A clear window, in which it stays under 1 just above the plasmon, is looked for only where the plasmon lies under 5 eV.", "At 633 nm, depending on the polarisation, the reflectance runs from 47 to 54%, a contrast of 7 points.", "The absorption of a small sphere of it in water has no strong, clear peak between 0.5 and 5 eV, but rises to 62 μm² per μm³ by 5 eV. The sphere's plasmon needs ε₁ near −3.5 and a small ε₂.", "From 2.84 eV to 3.58 eV, ε₁ is negative for one polarisation and positive for another, and that is the widest of several such stretches. But to count as hyperbolic it has to be larger in size than ε₂ in both, and no such range is 0.05 eV wide. Within that stretch it comes nearest at 3.41 eV, where ε is −2.7 + 16i at 12° from c and 2.0 + 12i at 37° from a."]}, "run_times": {"this_property": ["r²SCAN single point with independent-particle optics (10 atoms, 240 k-points, 182 bands, k·p interpolation between the k-points): 73 s on 16 vCPUs (AMD EPYC)."]}}